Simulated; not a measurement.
{"formula": "Ba3Zn3Bi", "space_group": "P6_3/m", "property": "Bader charges", "method": {"name": "r²SCAN, with Bader's analysis of the density", "program": "our DFT code", "known_error": "In our tests on over 100 crystals, our DFT code's and VASP's mean charges of an element differed by 0.01 e in the median, and by about 0.3 e at most, in perchlorates, where our DFT code's match a calculation with all the electrons."}, "notes": ["A Bader charge is not an oxidation state: in a salt it's usually smaller, and in an alloy it also counts how the atoms share the space.", "Our own script averages the atoms' charges, and gives any maximum of the density on a bond between two like atoms of a non-metal or metalloid to those atoms.", "Electrons between the atoms, as in an electride, count as an atom's unless the density has a maximum there.", "The values leave out spin–orbit coupling."], "values": {"mean_charges_e": {"Ba": 1.17, "Zn": -0.54, "Bi": -1.89}, "mean_basin_volumes_Å3": {"Ba": 34.3, "Zn": 26.0, "Bi": 63.4}}, "structure": {"cell": {"a": 10.95, "c": 4.706}, "sites": [["Ba", "6h", 0.4082, 0.0998, 0.25], ["Zn", "6h", 0.0274, 0.877, 0.25], ["Bi", "2c", "1/3", "2/3", 0.25]], "relaxed_in": "r²SCAN", "starting_structure": "a calculated one from the Alexandria database"}, "ground_state": {"method": "r²SCAN", "program": "our DFT code", "energy_above_hull_meV_per_atom": 86, "magnetic_order": "none"}, "run_times": {"this_property": ["Our DFT code, r²SCAN single point with Bader charges (14 atoms, 275 k-points): 10 s on 16 vCPUs (Intel Xeon)."]}}